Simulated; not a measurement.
{"material": "perovskite SrZrO₃ with 1 Na for Sr and 1 F for O in 8 formula units, in the lowest arrangement found, stress-free", "wanted": "its permittivity, soft modes and gap, as a capacitor's dielectric", "series": ["perovskite SrMO₃ with 1 Na for Sr and 1 F for O in 8 formula units, in the lowest arrangement found, stress-free: M changes", "perovskite AZrO₃ with 1 Na for A and 1 F for O in 8 formula units, in the lowest arrangement found, stress-free: A changes"], "method": "Plane-wave PAW DFT in VASP 6.6.1 (a patched build, r10 and r13), at 0 K and without spin, in a neutral periodic cell, Sr₇NaZr₈O₂₃F. It has a cutoff of 600 eV, mostly the GW potentials, a correction for Pulay stress, and 8 k-points, moved a quarter of a step off Γ. The learned potential PET-MAD relaxed all 2 distinct arrangements of the added and missing atoms. It then searched for distortions from 35 shaken starts, and PBEsol relaxed its lowest 3 minima and went on from the lowest. Each functional relaxed the atoms and the lattice itself, and went on downhill wherever a vibration at Γ was unstable, alone or with a strain, whose stiffness was taken from the learned potential. So only distortions with this cell's period were tried. Force constants are by central differences: along all 117 directions in PBEsol, and along the soft and polar ones (26 in r²SCAN+rVV10 and 24 in the LDA) in the others, with PBEsol's between the rest. Optical permittivities and Born charges are by perturbation theory, which VASP doesn't have for meta-GGAs. So each permittivity that is labelled r²SCAN+rVV10 has that functional's structure and forces, but PBEsol's optical part and Born charges on that structure. For fields of 1 MV/cm, the atoms are relaxed at fixed strain under the field's forces on their zero-field Born charges, with the symmetry that the field leaves. Gaps are on a finer mesh through Γ. A hybrid's is for the r²SCAN+rVV10 structure, as PBEsol's gap there plus the hybrid's change from it on a coarse mesh. The dielectric-dependent hybrid is PBE0 with its share of exact exchange set to 1 over PBEsol's mean optical permittivity there. In r²SCAN+rVV10 the force on an atom of Na has a numerical ripple as it crosses the real-space grid. That was measured by sliding the whole crystal rigidly, at one k-point, and taken off the force constants, though some of it remains in the structure and in the values in a field. ", "definitions": "Permittivities are relative and at fixed strain, for one domain with classical ions at 0 K, and have no part from moving walls, hopping defects or carriers. a, b and c are the conventional axes of the ideal perovskite structure, as this cell deforms them. Where it shears them, values along a, b and c are along the three perpendicular directions that lie nearest to them. A mean is a third of the trace. A numerical range is for every force constant being 0.1 eV/Å² stiffer or softer, and a permittivity is given as over a value where a direction that carries a dipole is too flat to resolve. The permittivity between two fields is the change in electric displacement over the change in field, each applied to the relaxed cell. An axis's soft mode is the lowest transverse vibration that gives at least a tenth of the ions' permittivity along it, or else the one that gives most. Where several give about a tenth, a slight change in the forces can change which that is. A negative frequency is an imaginary one. A polar distortion is one that allows a polarisation which the ions on their ideal sites wouldn't, and may be only a dopant's off-centring. Shifts are from the nearest ideal sites, less the anions' mean shift. Their polarisation has no part from the electrons, and includes that of the atoms that move around a dopant or vacancy, which isn't ferroelectricity. Space groups hold within 0.012 Å, and coordinations are Hoppe's effective ones. A cell's framework is the bonds of the cations on Zr's sites, up to 1.3 times each one's mean length. The cell counts as its phase while it keeps most of the ideal framework's bonds, gains few others, and keeps roughly its shape, so it may be tilted, distorted, or rebuilt around a dopant.", "known_errors": ["Against measurements, where the first method is judged by marks that were set beforehand. In these checks alone, a cell with any polar distortion counts as having a 1/ε of 0, since none of the measured crystals is ferroelectric.", "1/ε of zirconates, hafnates, scandates and like perovskites at room temperature, in r²SCAN+rVV10, PBEsol and the LDA: 22 values are off by a mean 10%, 13% and 11%, or with signs −2.5%, −8% and −2.3% (mark 20%). That passes.", "1/ε between undoped oxides or their axes, in r²SCAN+rVV10, PBEsol and the LDA: 20 changes are off by 23%, 24% and 26% of their mean size (mark 50%); the sign is right in 20, 20 and 20 of 20 (mark 80%). That passes. Scored again afterwards, with each polar cell's own permittivity: 20 changes are off by 24%, 26% and 26% of their mean size; the sign is right in 20, 19 and 20 of 20.", "1/ε with doping or alloying, in rutile, perovskites and MgO, where Al in rutile has only a sign, in r²SCAN+rVV10, PBEsol and the LDA: 7 changes are off by 132%, 122% and 136% of their mean size (mark 50%); the sign is right in 8, 5 and 7 of 10 (mark 80%). That misses. Scored again afterwards, with each polar cell's own permittivity: 7 changes are off by 62%, 72% and 63% of their mean size; the sign is right in 8, 6 and 7 of 10.", "The permittivity in a field has no check against measurements for such oxides.", "Undoped oxides' soft modes at room temperature, in r²SCAN+rVV10, PBEsol and the LDA: 11 values are off by a mean 17%, 27% and 15%, or with signs −14%, −27% and −9% (mark 15%). That misses.", "Undoped oxides' lattice constants at room temperature, in r²SCAN+rVV10, PBEsol and the LDA: 12 values are off by a mean 0.2%, 0.3% and 1.2%, or with signs −0.2%, −0.3% and −1.2% (mark 0.5%). That passes.", "Undoped oxides' optical permittivity, which for the first method is PBEsol's on its structure, in r²SCAN+rVV10, PBEsol and the LDA: 7 values are off by a mean 15%, 16% and 15%, or with signs 15%, 16% and 15% (mark 10%). That misses.", "Undoped oxides' gaps, mostly optical ones, in HSE06, the dielectric-dependent hybrid, r²SCAN+rVV10, PBEsol and the LDA: 18 values are off by a mean 8%, 6%, 29%, 42% and 40%, or with signs −2.6%, 3.0%, −29%, −42% and −40% (mark 10%); 11 changes are off by 38%, 20%, 38%, 48% and 43% of their mean size (mark 50%); the sign is right in 10, 11, 10, 9 and 10 of 11 (mark 80%). That passes.", "A ferroelectric cell's permittivity is that of one frozen domain. So a dopant or strain that makes it more polar can lower it here, and yet raise it at room temperature, by bringing the Curie point nearer. No such permittivity has a check against measurements.", "A finer k-mesh moved a soft mode's force constant by up to 0.1 eV/Å² in rutile, anatase and SrTiO₃, which is about 3% of a permittivity of 100, and 30% of one of 1,000. Equivalent axes can differ by as much. Four cases were repeated whole on finer meshes, which moved their gaps by under 1%.", "In the first 63 repeats in Quantum ESPRESSO, with other potentials, PBEsol's 1/ε differed by a median 3%. Soft crystals differed more: KTaO₃'s permittivity was about 330 here and 2,500 there, and BaO's 109 and 75.", "A doped cell is one arrangement, and not an average over them. So the arrangement, and the cell's shape, can decide the sign of a change, and of a trend with the share.", "The learned potential slightly favours polar forms. Of the first 135 cells that were searched again from another seed, two ended lower, by 1 and 4 meV per formula unit. "], "doubts": ["Some of these results are doubtful; see the notes after them."], "static_permittivity_along_a_b_c": {"r²SCAN+rVV10": [32.1, 31.4, 34.5], "PBEsol": [35.7, 33.8, 36.8], "LDA": [30.9, 29.9, 32.8]}, "mean_static_permittivity": {"r²SCAN+rVV10": 32.7, "PBEsol": 35.4, "LDA": 31.2}, "principal_static_permittivities": {"r²SCAN+rVV10": [29.6, 32.1, 36.3], "PBEsol": [31.9, 35.7, 38.7], "LDA": [28.3, 30.9, 34.4]}, "optical_permittivity_along_a_b_c": {"PBEsol on the r²SCAN+rVV10 structure": [4.43, 4.58, 4.61], "PBEsol": [4.43, 4.58, 4.61], "LDA": [4.43, 4.58, 4.61]}, "along c (the most polarisable axis in PBEsol)": {"static_permittivity's_numerical_range": {"r²SCAN+rVV10": [33.4, 35.9], "PBEsol": [35.5, 38.4], "LDA": [31.7, 34.3]}, "permittivity_between_fields_of_±1_MV_per_cm": {"r²SCAN+rVV10": 35.1, "PBEsol": 36.9, "LDA": 32.9}, "polarisation_gained_in_each_field_uC_per_cm2": {"r²SCAN+rVV10": [3.0, 3.04], "PBEsol": [3.18, 3.19], "LDA": [2.77, 2.89]}, "energy_stored_in_each_field_J_per_cm3": {"r²SCAN+rVV10": [1.58, 1.53], "PBEsol": [1.58, 1.6], "LDA": [1.38, 1.46]}}, "soft_mode_along_a_b_c_per_cm": {"r²SCAN+rVV10": [142, 215, 203], "PBEsol": [107, 208, 197], "LDA": [142, 226, 84]}, "its_share_of_the_ions'_permittivity": {"r²SCAN+rVV10": [0.12, 0.11, 0.18], "PBEsol": [0.1, 0.13, 0.18], "LDA": [0.11, 0.13, 0.11]}, "the_cell's_lowest_and_highest_optical_vibration_per_cm": {"PBEsol": [69, 784]}, "gap_eV": {"r²SCAN+rVV10": 4.29, "PBEsol": 3.76, "LDA": 3.8, "HSE06": 5.37, "dielectric-dependent hybrid": 5.84}, "dielectric-dependent_hybrid's_share_of_exact_exchange": 0.22, "space_group": {"r²SCAN+rVV10": "Pm, with a polar distortion", "PBEsol": "Pm, with a polar distortion", "LDA": "Pm, with a polar distortion"}, "a_b_c_A": {"r²SCAN+rVV10": [4.1, 4.095, 4.088], "PBEsol": [4.09, 4.085, 4.082], "LDA": [4.054, 4.05, 4.046]}, "angles_deg": {"r²SCAN+rVV10": [89.6, 90.0, 90.0], "PBEsol": [89.4, 90.0, 90.0], "LDA": [89.4, 90.0, 90.0]}, "volume_per_formula_unit_A3": {"r²SCAN+rVV10": 68.64, "PBEsol": 68.21, "LDA": 66.43}, "mean_polar_shift_of_Zr_along_a_b_c_A": {"r²SCAN+rVV10": [0.0, -0.01, 0.025], "PBEsol": [0.0, -0.01, 0.027], "LDA": [0.0, -0.009, 0.027]}, "polarisation_of_the_ions'_shifts_by_formal_charges_uC_per_cm2": {"r²SCAN+rVV10": 2.8, "PBEsol": 3.2, "LDA": 3.4}, "mean_angle_at_the_anions_that_join_octahedra_deg": {"r²SCAN+rVV10": 155.2, "PBEsol": 154.8, "LDA": 153.8}, "what_explains_them_in_r²SCAN+rVV10": {"by_element": {"Sr": {"mean_bond_A": 2.66, "shortest_bond_A": 2.483, "coordination": 7.8, "largest_shift_A": 0.26, "mean_PBEsol_born_charge_along_a_b_c_e": [2.46, 2.49, 2.46]}, "Na": {"mean_bond_A": 2.592, "shortest_bond_A": 2.411, "coordination": 5.9, "largest_shift_A": 0.11, "mean_PBEsol_born_charge_along_a_b_c_e": [1.21, 1.22, 1.13]}, "Zr": {"mean_bond_A": 2.093, "shortest_bond_A": 2.023, "coordination": 5.9, "largest_shift_A": 0.1, "mean_PBEsol_born_charge_along_a_b_c_e": [5.66, 5.94, 6.03]}, "O": {"largest_shift_A": 0.56, "mean_PBEsol_born_charge_along_a_b_c_e": [-2.66, -2.83, -2.85]}, "F": {"largest_shift_A": 0.59, "mean_PBEsol_born_charge_along_a_b_c_e": [-2.59, -1.08, -1.08]}}, "framework's_bonds": {"ideal": 48, "lost": 0, "new": 0}, "valence_edge": {"over_the_mean_potential_at_the_oxygen_cores_eV": 121.56, "elements'_shares": {"O": 0.95}}, "conduction_edge": {"over_the_mean_potential_at_the_oxygen_cores_eV": 125.85, "elements'_shares": {"Zr": 0.85, "Sr": 0.08, "O": 0.07}}}, "changes": {"from": "perovskite SrZrO₃, stress-free", "1000 over the mean static permittivity": {"r²SCAN+rVV10": 1.5, "PBEsol": 1.4, "LDA": 1.6, "methods_agree_on_the_sign": "yes"}, "the permittivity between fields of ±1 MV/cm along the most polarisable axis": {"r²SCAN+rVV10": -0.8, "PBEsol": -2.5, "LDA": -2.2, "methods_agree_on_the_sign": "too close to tell"}, "the gap, in eV": {"r²SCAN+rVV10": -0.01, "PBEsol": 0.0, "LDA": 0.0, "HSE06": 0.02, "dielectric-dependent hybrid": 0.07, "methods_agree_on_the_sign": "too close to tell"}}, "r²SCAN+rVV10_structure": {"cell_A": [[8.201, 0.0, 0.0], [0.0, 8.19, 0.032], [0.0, 0.032, 8.177]], "fractional_positions": {"Sr": "0.0000 0.9864 0.9845; 0.0000 0.9770 0.4836; 0.0000 0.4840 0.9963; 0.5000 0.0028 0.0300; 0.5000 0.0107 0.5006; 0.5000 0.5213 0.0170; 0.5000 0.5158 0.5163", "Na": "0.0000 0.5036 0.4853", "Zr": "0.2479 0.2526 0.2535; 0.2617 0.2475 0.7519; 0.2472 0.7467 0.2520; 0.2479 0.7491 0.7501; 0.7521 0.2526 0.2535; 0.7383 0.2475 0.7519; 0.7528 0.7467 0.2520; 0.7521 0.7491 0.7501", "O": "0.1997 0.2207 0.9961; 0.0000 0.2264 0.2993; 0.2825 0.0000 0.2805; 0.3006 0.2769 0.5022; 0.2013 0.0033 0.7164; 0.2904 0.7844 0.9994; 0.0000 0.7891 0.2166; 0.2254 0.4999 0.2061; 0.2100 0.7171 0.5007; 0.0000 0.7212 0.8031; 0.2915 0.4973 0.7834; 0.8003 0.2207 0.9961; 0.5000 0.2703 0.1993; 0.7175 0.0000 0.2805; 0.6994 0.2769 0.5022; 0.5000 0.1942 0.7879; 0.7987 0.0033 0.7164; 0.7096 0.7844 0.9994; 0.5000 0.7157 0.2826; 0.7746 0.4999 0.2061; 0.7900 0.7171 0.5007; 0.5000 0.7801 0.7042; 0.7085 0.4973 0.7834", "F": "0.0000 0.3103 0.7092"}}, "notes_on_the_results": {"doubts": ["In r²SCAN+rVV10, PBEsol and the LDA the cell is polar, so its permittivity may be a frozen ferroelectric's, and far from that at room temperature."]}, "run_times": ["a search with the learned potential PET-MAD (40 atoms): 175 s on 16 vCPUs (Intel Xeon).", "PBEsol relaxation in VASP, 4 runs (40 atoms): 289 to 480 s each on 32 vCPUs (AMD EPYC, Intel Xeon).", "PBEsol forces on displaced atoms in VASP, 8 runs (40 atoms): 1,110 to 2,141 s each on 32 vCPUs (AMD EPYC, Intel Xeon).", "r²SCAN+rVV10 relaxation in VASP (40 atoms): 1,354 s on 32 vCPUs (AMD EPYC).", "PBEsol permittivity and Born charges by perturbation theory in VASP, 2 runs (40 atoms): 1,115 to 2,160 s each on 32 vCPUs (AMD EPYC, Intel Xeon).", "r²SCAN+rVV10 forces on displaced atoms in VASP, 9 runs (40 atoms): 693 to 1,416 s each on 32 vCPUs (AMD EPYC, Intel Xeon).", "r²SCAN+rVV10 forces on a crystal that slides across the grid in VASP, 3 runs (40 atoms): 216 to 1,953 s each on 16 vCPUs (AMD EPYC, Intel Xeon).", "r²SCAN+rVV10 relaxation under constant forces in VASP, 5 runs (40 atoms): 915 to 1,951 s each on 32 vCPUs (AMD EPYC).", "r²SCAN+rVV10 levels on a fine mesh in VASP (40 atoms): 1,034 s on 32 vCPUs (AMD EPYC).", "PBEsol relaxation under constant forces in VASP, 2 runs (40 atoms): 306 to 473 s each on 32 vCPUs (AMD EPYC).", "PBEsol levels on a fine mesh in VASP, 2 runs (40 atoms): 545 to 633 s each on 32 vCPUs (AMD EPYC).", "LDA relaxation in VASP (40 atoms): 776 s on 32 vCPUs (AMD EPYC).", "LDA forces on displaced atoms in VASP, 4 runs (40 atoms): 232 to 1,323 s each on 32 vCPUs (AMD EPYC, Intel Xeon).", "LDA permittivity and Born charges by perturbation theory in VASP (40 atoms): 1,695 s on 32 vCPUs (Intel Xeon).", "LDA relaxation under constant forces in VASP, 2 runs (40 atoms): 277 to 394 s each on 32 vCPUs (AMD EPYC, Intel Xeon).", "LDA levels on a fine mesh in VASP (40 atoms): 468 s on 32 vCPUs (AMD EPYC).", "HSE06 single point in VASP (40 atoms): 1,233 s on 32 vCPUs (AMD EPYC).", "dielectric-dependent hybrid single point in VASP (40 atoms): 1,097 s on 32 vCPUs (Intel Xeon)."]}